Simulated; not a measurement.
{"formula": "AcNiSn2", "space_group": "Cmcm", "property": "electric field gradients and quadrupole couplings", "method": {"name": "r²SCAN", "program": "our DFT code", "known_error": "In our tests on 74 crystals, 83 quadrupole couplings of various elements lay typically 10% from the measured ones, and within 25% four times in five, though small ones can be far off."}, "notes": ["The gradients are for atoms at rest. Vzz is the tensor's principal value of largest size. A coupling is the size of eQVzz/h, for the isotope's tabulated quadrupole moment Q (Stone, IAEA, INDC(NDS)-0833, 2021). A site's number counts its element's sites in the structure's order.", "Spin–orbit coupling is left out, which can move the gradients at and beside Sn. In our tests it moved some heavy elements' by next to nothing, and Bi's in Bi₂Se₃ by over half.", "The gradient at Ni is less sure than the known error says. In our repeats of gradients over 0.3 × 10²¹ V/m² that passed our other checks, our DFT code's and VASP's sizes differed by over a quarter at 17 of 48 sites of Ni and 12 of 44 of Ir, against 4% of all others.", "We haven't compared a gradient at Ac with measurement, so the known error doesn't cover it."], "caution": "Some of these results are doubtful; see the notes after them.", "values": {"sites": {"Ac": {"Vzz_1e21_V_per_m2": 8.1, "asymmetry": 0.92}, "Ni": {"Vzz_1e21_V_per_m2": -1.42, "asymmetry": 0.36, "Vzz_axis": "along b (towards a neighbouring Sn)", "isotope": "61Ni", "quadrupole_coupling_size_MHz": 5.56, "highest_NQR_line_MHz": 2.84}, "Sn1": {"Vzz_1e21_V_per_m2": 11.7, "asymmetry": 0.72}, "Sn2": {"Vzz_1e21_V_per_m2": -15.4, "asymmetry": 0.14}}}, "structure": {"cell": {"a": 4.641, "b": 18.583, "c": 4.626}, "sites": [["Ac", "4c", 0, 0.1097, 0.25], ["Ni", "4c", 0, 0.3165, 0.25], ["Sn", "4c", 0, 0.4528, 0.25], ["Sn", "4c", 0, 0.7496, 0.25]], "relaxed_in": "r²SCAN", "starting_structure": "a guess, made by putting other elements into another crystal's structure, and relaxing or resizing it with learned potentials"}, "ground_state": {"method": "r²SCAN", "program": "our DFT code", "energy_above_hull_meV_per_atom": 0, "magnetic_order": "none"}, "notes_on_the_results": {"notes": ["By Löwdin's projections, Ni's d orbitals hold 8.93 electrons, and dxy + dx²−y² − (dxz + dyz)/2 − dz² is −0.05, with z along the axis of Vzz. These counts move charge from anions to cations, so they compare only between sites with like neighbours, and to about 0.03 electron. A positive imbalance makes Vzz more positive, but uneven p orbitals, which aren't counted, often outweigh it.", "At Ac, Sn1 and Sn2, a coarser mesh of k-points may change the gradient by up to a quarter, or by 0.04 × 10²¹ V/m² where it is small.", "Where the asymmetry is near 1, Vzz's sign and axis say little."]}, "run_times": {"this_property": ["Our DFT code, r²SCAN single point with electric field gradients, 2 runs (8 atoms): 25 s (1,944 k-points) and 25 s (1,008 k-points) on 16 vCPUs (Intel Xeon).", "Our DFT code, r²SCAN single point (8 atoms, 448 k-points): 90 s on 4 vCPUs (Intel Xeon).", "Together these used 19 vCPU-minutes."]}}